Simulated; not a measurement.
{"formula": "Ba2SrZn2P4", "space_group": "C2/m", "property": "electric field gradients and quadrupole couplings", "method": {"name": "r²SCAN+rVV10", "program": "dft", "known_error": "In our tests on 74 crystals, 83 quadrupole couplings of various elements lay typically 10% from the measured ones, and within 25% four times in five, though small ones can be far off."}, "notes": ["The gradients are for atoms at rest. Vzz is the tensor's principal value of largest size. A coupling is the size of eQVzz/h, for the isotope's tabulated quadrupole moment Q (Stone, IAEA, INDC(NDS)-0833, 2021). A site's number counts its element's sites in the structure's order."], "caution": "Some of these results are doubtful; see the notes after them.", "values": {"sites": {"Ba": {"Vzz_1e21_V_per_m2": -1.24, "asymmetry": 0.63, "isotope": "137Ba", "quadrupole_coupling_size_MHz": 7.1, "highest_NQR_line_MHz": 3.78}, "Sr": {"Vzz_1e21_V_per_m2": -4.39, "asymmetry": 0.82, "isotope": "87Sr", "quadrupole_coupling_size_MHz": 32.4, "highest_NQR_line_MHz": 5.09}, "Zn": {"Vzz_1e21_V_per_m2": -2.53, "asymmetry": 0.35, "Vzz_axis": "along b", "isotope": "67Zn", "quadrupole_coupling_size_MHz": 7.46, "highest_NQR_line_MHz": 2.19}, "P1": {"Vzz_1e21_V_per_m2": 3.24, "asymmetry": 0.37}, "P2": {"Vzz_1e21_V_per_m2": 11.4, "asymmetry": 0.57}}}, "structure": {"cell": {"a": 16.114, "b": 4.354, "c": 6.77, "beta": 112.12}, "sites": [["Ba", "4i", 0.1451, 0, 0.5799], ["Sr", "2a", 0, 0, 0], ["Zn", "4i", 0.3314, 0, 0.0373], ["P", "4i", 0.2023, 0, 0.1554], ["P", "4i", 0.4882, 0, 0.3244]], "relaxed_in": "r²SCAN+rVV10", "starting_structure": "a calculated one, made by putting other elements into a structure from the Materials Project or the Crystallography Open Database and relaxing it with the learned potential PET-OMat"}, "ground_state": {"method": "r²SCAN+rVV10", "program": "dft", "energy_above_hull_meV_per_atom": 2, "magnetic_order": "none"}, "notes_on_the_results": {"notes": ["Where the asymmetry is near 1, Vzz's sign and axis say little.", "The remaining notes are on the crystal's structure and ground state.", "In r²SCAN+rVV10, a gap as narrow as this crystal's is often half the real one, or less."]}, "run_times": {"this_property": ["r²SCAN+rVV10 single point with electric field gradients, 2 runs (9 atoms): 22 s (960 k-points) and 35 s (1,920 k-points) on 16 vCPUs (AMD EPYC)."]}}